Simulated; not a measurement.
{"formula": "CuZn2(PO4)2", "space_group": "P-1", "property": "band gap and magnetic moments under pressure", "method": {"name": "r²SCAN, from cells of slightly less and more volume with the shape and atoms relaxed, at 0 K", "program": "dft", "known_error": "In our tests of r²SCAN on nine mostly stiff crystals without moments, the gap's dE/d ln V was on average 1.0 eV from the measured one and its dE/dP 7 meV per GPa, though a soft crystal's error per GPa can be many times that, and those tests say nothing of a magnet's slopes."}, "notes": ["The remaining notes are on the crystal's structure and ground state.", "r²SCAN can choose the wrong magnetic order, or give one to a crystal that really has none."], "caution": "The crystal's structure or ground state is in some doubt; see the notes after the results.", "values": {"gap_slope_with_pressure_meV_per_GPa": 15.8, "gap_slope_with_log_volume_eV": -1.45, "least_direct_gap_slope_with_log_volume_eV": -1.33, "log_moment_slope_with_log_volume": 0.02, "hydrostatic_bulk_modulus_GPa": 91.8}, "structure": {"cell": {"a": 4.861, "b": 5.207, "c": 6.483, "alpha": 71.48, "beta": 86.68, "gamma": 67.84}, "sites": [["Cu", "1a", 0, 0, 0], ["Zn", "2i", 0.2816, 0.2492, 0.3092], ["P", "2i", 0.3579, 0.3556, 0.7742], ["O", "2i", 0.1452, 0.6662, 0.6593], ["O", "2i", 0.2338, 0.225, 0.9916], ["O", "2i", 0.3358, 0.6379, 0.1727], ["O", "2i", 0.401, 0.1556, 0.633]], "relaxed_in": "r²SCAN", "starting_structure": "a calculated one from the Open Quantum Materials Database"}, "ground_state": {"method": "r²SCAN", "program": "dft", "energy_above_hull_meV_per_atom": 0, "band_gap_eV": 1.77, "magnetic_order": "antiferromagnetic", "kind_of_order_is_decided_in_this_method": false}, "notes_on_the_results": {"notes": ["With 2% less and more volume (steps of 0.02 in ln V), and the shape and atoms relaxed, in the same magnetic order, the pressure changes by +1.91 and −1.76 GPa, which is a bulk modulus of 91.8 GPa. Each 1% of volume changes a by 0.21%, b by 0.37% and c by 0.36%, and the angles too.", "The r²SCAN gap changes by +29 meV when squeezed and by −30 meV when stretched, so dE/d ln V is −1.45 eV and dE/dP is 15.8 meV per GPa.", "The least direct gap changes by +26 meV when squeezed and by −27 meV when stretched, so its dE/d ln V is −1.33 eV and its dE/dP is 14.5 meV per GPa.", "The integral of the spin density's size, which is 0.08 μB per atom, changes by −0.04% when squeezed and by +0.03% when stretched, so d ln m/d ln V is 0.02.", "The remaining notes are on the crystal's structure and ground state.", "The magnetic order is undecided, since the lowest states are too close to rank with confidence.", "The gap depends on the order: in r²SCAN and on the same k-points, another state, with a net moment of 1.0 μB per formula unit, has a gap that is 0.11 eV narrower.", "Without a U, the gap in r²SCAN of a compound with moments on an open d shell can be several times too narrow."]}, "run_times": {"this_property": ["r²SCAN relaxation in a fixed cell, 11 runs (26 atoms, 150 k-points, spin-polarised): from 36 s (2 steps) to 67 s (5 steps) on 16 vCPUs (AMD EPYC), summing to 9.4 min.", "r²SCAN single point with band energies, 3 runs (26 atoms, 150 k-points, bands at 85 k-points, spin-polarised): 34 to 47 s each on 16 vCPUs (AMD EPYC), summing to 2.0 min.", "Together these used 3.0 vCPU-hours."]}}